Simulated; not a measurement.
{"formula": "Sr2Bi2O7", "space_group": "Imma", "property": "point defect", "of": {"defect": "interstitial H"}, "method": {"name": "HSE06 supercell at one k-point, with the atoms held where r²SCAN left them after a search in PBEsol, and corrected for its size", "program": "VASP 6.6.1, with our DFT code for the band gap and the permittivities, and pydefect 0.10.1 for the correction", "known_error": "Hydrogen's levels were 0.09 eV from measured ones on average in eight semiconductors."}, "notes": ["Charges from +1 to −1 were calculated, in a supercell of 88 atoms whose images lie 11.1 Å apart. There, at one mean-value k-point, away from Γ, VASP relaxed ten defect structures with PBEsol, and then, with r²SCAN, the best at each charge that the defect held. A relaxation stops, often at its first step in the second functional, once it is predicted to gain under 4 meV more in the first or 8 meV in the second, and that gain is counted. One that runs out of steps may have up to 50 meV left. The size correction (after Kumagai and Oba) uses a static permittivity of 15 to 24 by axis.", "Only its likeliest places were calculated, so a lower one may have been missed. Only the nearest neighbours are listed, so longer bonds may be left out.", "A shallow level's depth isn't the hybrid's own, since the model takes its mass and permittivity from the study in r²SCAN."], "caution": "Some of these results are doubtful; see the notes after them.", "values": {"host_band_gap_eV": 1.67, "stable_charges": [1, 0], "transition_levels": [{"charges": "+1/0", "above_valence_band_eV": 1.66, "below_conduction_band_eV": 0.01, "kind": "shallow donor"}]}, "structure": {"cell": {"a": 7.814, "b": 10.811, "c": 7.892}, "sites": [["Sr", "4a", 0, 0, 0], ["Sr", "4c", 0.25, 0.25, 0.25], ["Bi", "4b", 0, 0, 0.5], ["Bi", "4d", 0.25, 0.25, 0.75], ["O", "4e", 0, 0.25, 0.8526], ["O", "8h", 0, 0.0949, 0.2747], ["O", "16j", 0.2115, 0.1185, 0.5599]], "relaxed_in": "r²SCAN", "starting_structure": "a guess, made by putting other elements into another crystal's structure, and relaxing or resizing it with learned potentials"}, "ground_state": {"method": "r²SCAN", "program": "our DFT code", "energy_above_hull_meV_per_atom": 0, "magnetic_order": "none"}, "notes_on_the_results": {"notes": ["VASP then ran HSE06 on two of the defect's structures and on the perfect cell, with the atoms held. Those are the states that were stable in r²SCAN or might become so, and the hybrid hasn't tested any other charge. The valence-band top is the perfect cell's highest level, moved by r²SCAN's step from its k-point to the true top, and the gap of 1.7 eV is HSE06's by our DFT code. These values leave out spin–orbit coupling, which widens the ground state's gap by 0.04 eV.", "As the Fermi level rises through the gap, the defect's charge goes from +1 to 0. (+1/0) is shallow: no deeper state of its electron was found, and a hydrogen-like model with a calculated band mass of 0.3 free-electron masses binds it by roughly 0.013 eV. No negative state was found to be stable in the gap.", "Counting from the valence-band top, the study from r²SCAN's energies, in the same gap, has (+1/0) shallow, about 0.013 eV from the conduction-band bottom by a hydrogen-like model.", "At a charge of +1, it has 1 O at 0.99 Å.", "In HSE06 some of the charge is in a band at a charge of 0, so that state is left out.", "These further numbers aren't settled. A state at a charge of 0 isn't counted, since some of the charge is in a band. If it is counted, then by HSE06's own states, at +1 and 0, (+1/0) lies 0.33 eV inside the conduction band. The energy of so spread an electron depends on the cell. At its one k-point, the perfect crystal's lowest empty level lies 0.48 eV above the conduction-band bottom, and the electron gains up to 0.10 eV by exchange with itself.", "The remaining notes are on the crystal's structure and ground state.", "At its size, the gap in r²SCAN is typically 20 to 40% too narrow, by our tests, and can be under half the real one."]}, "run_times": {"this_property": ["Our DFT code, r²SCAN single point (22 atoms, 3×3×3 k-mesh): 12 s on 4 vCPUs (AMD EPYC).", "Our DFT code, HSE06 single point with band energies (22 atoms, 48 k-points, bands at 3 k-points): 16 min on 16 vCPUs (AMD EPYC).", "Our DFT code, r²SCAN single point with band energies (22 atoms, 4×4×4 k-mesh, bands at 4 k-points): 23 s on 4 vCPUs (AMD EPYC).", "Our DFT code, r²SCAN DFPT Γ-point phonons, permittivity and Born charges with their ground state (22 atoms, 4×4×4 k-mesh, further k-points of its own for the field's response): 2.1 min on 16 vCPUs (AMD EPYC).", "pydefect, finite-size charge corrections, 11 runs: 2 to 4 s each on 4 vCPUs (AMD EPYC), summing to 33 s.", "Its runs, timed or not, include those on the perfect crystal, and the semilocal search for the defect's structures."]}}